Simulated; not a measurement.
{"formula": "La6Ni2Au", "space_group": "Immm", "property": "electric field gradients and quadrupole couplings", "method": {"name": "r²SCAN", "program": "our DFT code", "known_error": "These runs use's own PAW data, which differ from the ground state's."}, "notes": ["The gradients are for atoms at rest. Vzz is the tensor's principal value of largest size. A coupling is the size of eQVzz/h, for the isotope's tabulated quadrupole moment Q (Stone, IAEA, INDC(NDS)-0833, 2021). A site's number counts its element's sites in the structure's order.", "Spin–orbit coupling is left out, which can move the gradients at and beside Au. In our tests it moved some heavy elements' by next to nothing, and Bi's in Bi₂Se₃ by over half."], "caution": "Some of these results are doubtful; see the notes after them.", "structure": {"cell": {"a": 9.374, "b": 10.39, "c": 10.554}, "sites": [["La", "8l", 0, 0.2914, 0.203], ["La", "8m", 0.2099, 0, 0.1678], ["La", "8n", 0.3069, 0.3259, 0], ["Ni", "4g", 0, 0.1281, 0], ["Ni", "4i", 0, 0, 0.3646], ["Au", "2b", 0, 0.5, 0.5], ["Au", "2d", 0.5, 0, 0.5]], "relaxed_in": "r²SCAN", "starting_structure": "a calculated one from the Alexandria database"}, "values": {"sites": {"La1": {"Vzz_1e21_V_per_m2": -10.7, "asymmetry": 0.5, "isotope": "139La", "quadrupole_coupling_size_MHz": 53.1, "highest_NQR_line_MHz": 11.1}, "La2": {"Vzz_1e21_V_per_m2": -4.6, "asymmetry": 0.73, "isotope": "139La", "quadrupole_coupling_size_MHz": 22.9, "highest_NQR_line_MHz": 4.63}, "La3": {"Vzz_1e21_V_per_m2": -5.52, "asymmetry": 0.21, "isotope": "139La", "quadrupole_coupling_size_MHz": 27.5, "highest_NQR_line_MHz": 5.87}, "Ni1": {"Vzz_1e21_V_per_m2": 7.98, "asymmetry": 0.52, "isotope": "61Ni", "quadrupole_coupling_size_MHz": 31.3, "highest_NQR_line_MHz": 16.3}, "Ni2": {"Vzz_1e21_V_per_m2": -4.63, "asymmetry": 0.95, "isotope": "61Ni", "quadrupole_coupling_size_MHz": 18.1, "highest_NQR_line_MHz": 10.3}, "Au1": {"Vzz_1e21_V_per_m2": -23.3, "asymmetry": 0.8, "Vzz_axis": "along b", "isotope": "197Au", "quadrupole_coupling_size_MHz": 308, "highest_NQR_line_MHz": 170}, "Au2": {"Vzz_1e21_V_per_m2": -28.5, "asymmetry": 0.24, "Vzz_axis": "along a", "isotope": "197Au", "quadrupole_coupling_size_MHz": 377, "highest_NQR_line_MHz": 190}}}, "ground_state": {"method": "r²SCAN", "program": "our DFT code", "energy_above_hull_meV_per_atom": 15, "magnetic_order": "none"}, "notes_on_the_results": {"notes": ["By Löwdin's projections in our DFT code, Au1's d orbitals hold 9.61 electrons, and dxy + dx²−y² − (dxz + dyz)/2 − dz² is −0.02, with z along the axis of Vzz; Au2's d orbitals hold 9.53 electrons, and dxy + dx²−y² − (dxz + dyz)/2 − dz² is −0.03, with z along the axis of Vzz. These counts move charge from anions to cations, so they compare only between sites with like neighbours, and to about 0.03 electron. A positive imbalance makes Vzz more positive, but uneven p orbitals, which aren't counted, often outweigh it.", "The gradient at Au1 and Au2 is less sure than the known error says. Those of linear gold(I) were 11 to 38% too small, and those of square-planar gold(III) up to 1.9 mm/s off, most of all where the measured one is near zero.", "The gradient at Ni1 and Ni2 is less sure than the known error says. In our repeats of gradients over 0.3 × 10²¹ V/m² that passed our other checks, our DFT code's and VASP's sizes differed by over a quarter at 17 of 48 sites of Ni, against 4% of the sites of most other elements.", "At La1, La2, La3, Ni1 and Ni2, a coarser mesh of k-points may change the gradient by up to a quarter, or by 0.04 × 10²¹ V/m² where it is small.", "Where the asymmetry is near 1, Vzz's sign and axis say little."]}, "run_times": {"this_property": ["Our DFT code, r²SCAN single point with electric field gradients (18 atoms, 360 k-points): 3.1 min on 4 vCPUs (Intel Xeon).", "Our DFT code, r²SCAN single point with electric field gradients on a coarser k-mesh as a check (18 atoms, 192 k-points): 51 s on 4 vCPUs (Intel Xeon).", "Our DFT code, r²SCAN single point (18 atoms, 192 k-points): 39 s on 16 vCPUs (AMD EPYC).", "Together these used 26 vCPU-minutes."]}}